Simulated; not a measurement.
{"material": "amorphous Al₄₉La₃₄Ba₁₇ oxide", "family": "amorphous high-κ oxides", "design": {"base": "Al", "second": "Ba", "second_percent": 17, "third": "La", "third_percent": 34, "fourth": null, "fourth_percent": 0, "nitrogen": 0}, "nominal_atomic_percent": {"Al": 20.29, "Ba": 7.04, "La": 14.08, "O": 58.59}, "method": "One cell of this glass, which learned potentials quenched from the melt and DFT then relaxed. One cell's values scatter about the glass's. Springs kept the hot anions from pairing. So fast a quench leaves more disorder than a real glass has, and the composition may really crystallise or unmix. VASP then calculated the cells in r²SCAN+rVV10 at one k-point, without spin. A cell counts as relaxed if no force is over 0.15 eV/Å. A learned potential proposes how the ions follow a strain or a field, and directions in which it slides are pinned. That can leave one cell's modulus a fifth too high. The moduli are Voigt's averages, an upper bound. Neighbours are counted within 1.32 times the cation's usual distance to its three nearest anions, and their means are over the cations. The mean bond length averages each kind of bond's median. The formation energy is from the elements' crystals and molecules, whose runs had their own cutoff and k-meshes, with no correction. The electrons' responses are plain r²SCAN's. The spectrum is of independent electrons on a finer mesh, with the empty bands raised by HSE06's shift. Tauc's line is fitted where α is 30,000 to 200,000 per cm, and no gap is given where it ends well below the cells' lowest transitions. The index is at 633 nm, from ε∞ in a finite field, with that spectrum's dispersion.", "check_against_measurements": {"summary": "Against measurements on dense films and bulk glasses of oxides and oxynitrides, this method's mean error, and its root-mean-square error in a change, were: density 1% low and 5% (45 cases); Young's modulus 18% low and 21% (29 cases); index 1% high and 3% (34 cases); dielectric constant κ 3% low and 37% (76 cases); Tauc gap 13% low and 23% (31 cases, and 1 with no value). Over amorphous materials of all sorts, they were 1% high and 2% for 50 bond lengths, and 1% high and 13% for 53 coordination numbers. No formation energy or thermal conductivity was compared.", "properties": {"density": {"bar": "met", "least_change_taken_as_resolved": "12%"}, "Young's modulus": {"bar": "missed, with an error in a change of 21% (23% among films), against a bar of 11% and 64% for predicting no change", "least_change_taken_as_resolved": "26%"}, "refractive index": {"bar": "missed, with an error in a change of 4.1% among films, against a bar of 3.5% and 19% for predicting no change", "least_change_taken_as_resolved": "7%"}, "dielectric constant κ": {"bar": "missed, with an error in a change of 37% (45% among films), against a bar of 15% and 90% for predicting no change", "least_change_taken_as_resolved": "57%"}, "Tauc gap": {"bar": "missed, with an error in a change of 23%, against a bar of 9% and 39% for predicting no change", "least_change_taken_as_resolved": "26%"}, "mean bond length": {"bar": "missed, with an error in a change of 2.7% among films, against a bar of 2% and 22% for predicting no change", "least_change_taken_as_resolved": "4%"}, "mean coordination number": {"bar": "missed, with an error in a change of 13% (15% among films), against a bar of 10% and 69% for predicting no change", "least_change_taken_as_resolved": "17%"}}}, "known_limit": "In the comparison with measurements, five of nine films with much La or Zr had a calculated κ of 1.6 to 1.8 times the measured one, though two of LaLuO₃ had a third too little. So a rise in κ that comes from adding either may not be real.", "atoms_in_the_cell": {"Al": 20, "Ba": 7, "La": 14, "O": 58}, "density_g_per_cm3": 4.788, "youngs_modulus_gpa": 80.312, "mean_coordination": 5.439, "mean_bond_length_angstrom": 2.296, "formation_energy_ev_per_atom": -3.416, "static_dielectric_constant": 15.036, "refractive_index": 1.838, "tauc_gap_ev": 5.572, "bulk_modulus_gpa": 73.876, "shear_modulus_gpa": 30.449, "electronic_dielectric_constant": 3.301, "hse06_gap_between_levels_at_gamma_ev": 4.993, "failures": [], "structure_from_the_learned_potential": {"cubic_cell_side_angstrom": 11.501, "positions_angstrom": {"Al": [[6.319, 5.652, 11.076], [5.92, 5.229, 3.588], [11.374, 3.913, 5.628], [3.573, 7.488, 8.2], [4.888, 8.296, 10.497], [3.889, 0.85, 5.585], [5.045, 3.433, 9.353], [11.057, 7.972, 11.436], [10.354, 5.575, 10.372], [1.056, 2.831, 1.259], [0.78, 0.789, 6.053], [8.691, 5.016, 4.444], [9.382, 1.115, 7.23], [5.303, 10.697, 0.755], [2.864, 0.381, 2.332], [5.251, 10.441, 3.711], [1.101, 9.151, 2.644], [7.761, 0.32, 2.285], [1.965, 8.833, 10.11], [10.723, 9.411, 5.06]], "Ba": [[4.131, 7.384, 2.05], [11.007, 10.102, 8.601], [5.53, 2.689, 1.221], [2.752, 3.935, 3.755], [8.353, 8.478, 2.607], [7.721, 0.748, 10.023], [3.233, 0.712, 9.9]], "La": [[2.445, 4.95, 10.661], [11.184, 2.676, 9.372], [6.128, 7.203, 5.957], [11.077, 11.215, 0.583], [2.618, 9.144, 5.724], [0.324, 6.481, 7.733], [7.364, 10.504, 6.088], [7.847, 8.055, 9.475], [9.081, 4.003, 1.453], [3.571, 4.541, 6.901], [8.386, 4.635, 8.117], [6.441, 2.751, 5.727], [10.154, 1.394, 3.783], [0.104, 6.313, 3.01]], "O": [[10.357, 0.763, 10.306], [10.032, 3.841, 4.47], [5.529, 2.004, 10.174], [11.108, 8.708, 3.482], [0.948, 5.269, 5.201], [4.678, 4.855, 2.432], [5.988, 7.351, 0.002], [8.831, 2.397, 8.258], [2.249, 8.258, 3.625], [10.909, 4.273, 7.277], [5.29, 9.983, 10.661], [7.265, 5.908, 9.634], [8.599, 1.298, 5.666], [1.515, 2.67, 11.068], [0.646, 2.347, 5.237], [5.151, 7.754, 8.858], [5.178, 4.95, 5.209], [11.413, 11.083, 5.089], [9.764, 6.548, 8.98], [4.899, 4.701, 10.613], [8.066, 5.502, 5.991], [3.237, 7.929, 10.941], [5.107, 9.381, 5.107], [5.818, 3.852, 7.803], [5.16, 9.652, 2.154], [9.86, 9.217, 11.13], [11.182, 1.025, 7.428], [3.323, 3.328, 8.888], [2.285, 2.021, 2.249], [6.808, 0.06, 0.866], [10.315, 6.428, 0.394], [2.509, 8.883, 8.368], [6.348, 6.928, 3.635], [6.82, 11.222, 3.663], [0.185, 8.567, 6.318], [3.854, 0.115, 3.871], [0.4, 5.022, 9.751], [2.426, 0.178, 6.338], [2.637, 6.038, 8.559], [1.492, 10.8, 2.298], [3.972, 0.322, 0.966], [5.515, 0.633, 6.206], [9.36, 11.095, 2.297], [7.143, 4.695, 0.756], [9.556, 4.027, 10.543], [7.468, 8.444, 7.397], [3.74, 7.187, 6.469], [1.396, 10.432, 10.512], [8.128, 2.027, 2.299], [10.998, 2.139, 1.653], [1.14, 4.574, 1.673], [0.523, 7.823, 9.958], [7.311, 4.156, 3.724], [8.993, 9.36, 5.004], [8.738, 11.117, 7.904], [0.744, 8.213, 1.21], [3.913, 2.583, 5.562], [9.377, 6.061, 3.191]]}}, "structure_relaxed_by_dft": {"cubic_cell_side_angstrom": 11.49, "positions_angstrom": {"Al": [[6.311, 5.644, 11.092], [5.926, 5.216, 3.589], [11.356, 3.903, 5.607], [3.556, 7.474, 8.193], [4.88, 8.268, 10.486], [3.895, 0.854, 5.579], [5.05, 3.429, 9.353], [11.018, 7.986, 11.408], [10.337, 5.573, 10.373], [1.085, 2.85, 1.242], [0.788, 0.79, 6.048], [8.687, 4.994, 4.441], [9.385, 1.129, 7.218], [5.283, 10.668, 0.746], [2.86, 0.405, 2.337], [5.242, 10.417, 3.702], [1.09, 9.185, 2.646], [7.75, 0.309, 2.272], [1.957, 8.816, 10.118], [10.704, 9.39, 5.067]], "Ba": [[4.115, 7.346, 2.049], [10.982, 10.087, 8.597], [5.519, 2.671, 1.228], [2.748, 3.958, 3.755], [8.333, 8.444, 2.601], [7.719, 0.723, 10.015], [3.241, 0.68, 9.861]], "La": [[2.445, 4.939, 10.647], [11.181, 2.684, 9.37], [6.122, 7.204, 5.956], [11.063, 11.212, 0.578], [2.619, 9.138, 5.729], [0.317, 6.479, 7.713], [7.365, 10.503, 6.089], [7.851, 8.054, 9.501], [9.081, 3.993, 1.454], [3.58, 4.53, 6.894], [8.383, 4.646, 8.113], [6.451, 2.745, 5.745], [10.159, 1.372, 3.765], [0.119, 6.338, 2.99]], "O": [[10.342, 0.764, 10.288], [10.001, 3.794, 4.471], [5.527, 1.996, 10.174], [11.102, 8.699, 3.489], [0.903, 5.28, 5.154], [4.677, 4.838, 2.439], [5.994, 7.349, 0.016], [8.798, 2.402, 8.236], [2.254, 8.288, 3.602], [10.91, 4.263, 7.264], [5.259, 9.963, 10.636], [7.279, 5.877, 9.668], [8.61, 1.293, 5.646], [1.521, 2.649, 11.035], [0.662, 2.346, 5.226], [5.133, 7.694, 8.858], [5.186, 4.962, 5.214], [11.399, 11.063, 5.104], [9.761, 6.555, 8.982], [4.889, 4.696, 10.616], [8.074, 5.507, 5.985], [3.224, 7.885, 10.938], [5.118, 9.37, 5.108], [5.836, 3.857, 7.809], [5.147, 9.623, 2.149], [9.793, 9.201, 11.06], [11.185, 1.037, 7.426], [3.333, 3.325, 8.865], [2.326, 2.059, 2.233], [6.792, 0.033, 0.859], [10.301, 6.438, 0.401], [2.513, 8.882, 8.378], [6.36, 6.915, 3.629], [6.803, 11.224, 3.658], [0.193, 8.547, 6.319], [3.848, 0.108, 3.873], [0.388, 5.02, 9.751], [2.433, 0.185, 6.342], [2.601, 6.035, 8.532], [1.454, 10.851, 2.322], [3.953, 0.303, 0.964], [5.507, 0.635, 6.235], [9.352, 11.069, 2.291], [7.127, 4.69, 0.791], [9.547, 4.02, 10.539], [7.43, 8.473, 7.419], [3.723, 7.184, 6.459], [1.383, 10.42, 10.513], [8.137, 2.012, 2.268], [11.016, 2.155, 1.649], [1.188, 4.61, 1.616], [0.509, 7.822, 9.942], [7.304, 4.127, 3.739], [8.973, 9.322, 5.004], [8.74, 11.119, 7.884], [0.701, 8.296, 1.187], [3.938, 2.585, 5.522], [9.388, 6.028, 3.187]]}}, "run_times": ["melt and quench on the learned potential PET-MAD-S 1.6 (with VASP's single points, to correct its pressure), 6 runs (99 atoms): 3,265 to 5,814 s each on 4 vCPUs (Intel Xeon).", "r²SCAN+rVV10 relaxation in VASP, 6 runs (99 atoms): 350 to 1,451 s each on 16 vCPUs (AMD EPYC, Intel Xeon).", "r²SCAN response to a field in VASP, 4 runs (99 atoms): 1,360 to 2,567 s each on 16 vCPUs (AMD EPYC, Intel Xeon).", "r²SCAN+rVV10 force constants in VASP, 4 runs (99 atoms): 725 to 2,033 s each on 16 vCPUs (AMD EPYC, Intel Xeon).", "r²SCAN+rVV10 elastic constants in VASP, 6 runs (99 atoms): 1,333 to 1,733 s each on 16 vCPUs (AMD EPYC, Intel Xeon).", "HSE06 levels in VASP, 4 runs (99 atoms): 286 to 459 s each on 16 vCPUs (AMD EPYC).", "r²SCAN optical spectrum in VASP, 4 runs (99 atoms): 929 to 1,384 s each on 16 vCPUs (AMD EPYC)."]}